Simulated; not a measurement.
{"formula": "Bi2O2S", "space_group": "P-3m1", "property": "relaxed structure and formation energy", "method": {"name": "r²SCAN", "program": "dft", "known_error": "On oxides and halides in our tests, it missed measured formation enthalpies by 0.07 eV per atom and volumes by 1% on average. Its competing phases and elements may have used one too. Put on one zero, their energies agreed within 0.13 meV per atom in nine of ten, but about one magnetic run in fifty ended in another state."}, "notes": ["A learned potential took the relaxation's first steps, and DFT finished it. No distortion of lower symmetry was looked for, except any that an order of spins or orbitals brings, so the crystal may be unstable against one.", "The values with spin–orbit coupling rest on a further run, with no atom moved. All the others leave it out. In our tests on four compounds of Pb, formation energies lay 0.12 eV per atom below measured enthalpies on average without the coupling, and 0.03 below with it.", "The hull is built from a list of measured and predicted phases of these elements, in the same method. Most of those were relaxed by a learned potential and then loosely by DFT, which in a few left the potential's cell as it was.", "Without spin–orbit coupling, which lowers free atoms of Tl, Pb, Bi and Po, the cohesive energy is too high.", "The formation energy is relative to rhombohedral Bi, O₂ molecules and orthorhombic S₈.", "Without spin–orbit coupling, the gap in r²SCAN of a compound of Pb, Bi or Po can be far wider than the real one, as it is in PbTe and Bi₂Te₃.", "With spin–orbit coupling a gap in r²SCAN is usually too narrow, so it needn't be nearer the real one than the gap without."], "structure": {"cell": {"a": 3.964, "c": 6.794}, "sites": [["Bi", "2d", "1/3", "2/3", 0.2788], ["O", "2d", "1/3", "2/3", 0.6205], ["S", "1a", 0, 0, 0]], "relaxed_in": "r²SCAN", "before_relaxation": {"source": "a calculated one from the Open Quantum Materials Database", "space_group": "P-3m1", "cell": {"a": 3.974, "c": 6.783}, "sites": [["Bi", "2d", "1/3", "2/3", 0.2765], ["O", "2d", "1/3", "2/3", 0.6226], ["S", "1a", 0, 0, 0]]}}, "values": {"formation_energy_eV_per_atom": -1.005, "energy_above_hull_meV_per_atom": 40, "cohesive_energy_eV_per_atom": 3.64, "band_gap_eV": 1.95, "gap_is_direct": false, "least_direct_gap_eV": 2.33, "density_g_per_cm3": 8.66, "volume_Å3_per_atom": 18.49, "magnetic_order": "none", "formation_energy_with_spin_orbit_eV_per_atom": -0.821, "band_gap_with_spin_orbit_eV": 1.46, "least_direct_gap_with_spin_orbit_eV": 1.58, "dimensions_of_bonding": 3, "is_polar": false, "nearest_neighbours_Å": {"Bi–O": 2.32, "Bi–S": 2.97}, "neighbours": {"Bi": "4 O (1 at 2.32 and 3 at 2.39 Å) and 3 S at 2.97 Å", "O": "4 Bi (1 at 2.32 and 3 at 2.39 Å)", "S": "6 Bi at 2.97 Å"}, "shortest_distances_of_other_pairs_Å": {"Bi–Bi": 3.78}, "lowest_mixture_of_other_formulas": [{"formula": "Bi14O20(SO4)", "space_group": "Cm", "share_of_atoms": 0.498, "formation_energy_eV_per_atom": -1.341, "structure_is_from": "the Materials Project"}, {"formula": "Bi2OS2", "space_group": "P4/nmm", "share_of_atoms": 0.468, "formation_energy_eV_per_atom": -0.743, "structure_is_from": "the Materials Project"}, {"formula": "Bi", "share_of_atoms": 0.034}], "energy_above_that_mixture_meV_per_atom": 11}, "notes_on_the_results": {"notes": ["Through its 4 O and 3 S, Bi shares edges with 12 Bi, and corners with 3 Bi.", "The crystal lies 40 meV per atom above another structure of this formula, one from the Materials Project in space group Pnnm. That structure has a formation energy of −1.044 eV per atom and 18.1 Å³ per atom, and is listed with 10 atoms in its primitive cell. On its own mesh of k-points, that structure's gap is 1.2 eV in r²SCAN. The Materials Project or the COD lists a sample in that space group.", "No moments survive from a start with parallel spins.", "The band gap is indirect, from Γ to a point near k = (0.19, 0.19, 0). The least direct gap lies at a point near k = (0.22, 0.22, 0). Here k is in the reciprocal axes of the conventional cell."]}, "run_times": {"relaxation_and_ground_state": ["The learned potential PET-MAD, first guess at the structure, which DFT may not use (5 atoms): 22 s on 4 vCPUs (AMD EPYC).", "r²SCAN single point, 3 runs (5 atoms): from 5 s (75 k-points) to 6 s (450 k-points) on 4 vCPUs (AMD EPYC), summing to 17 s.", "r²SCAN relaxation (5 atoms, 144 k-points, 5 steps): 8 s on 4 vCPUs (AMD EPYC).", "r²SCAN single point with band energies, 4 runs (5 atoms, 144 k-points): from 6 s (bands at 12 k-points) to 8 s (bands at 36 k-points) on 4 vCPUs (AMD EPYC), summing to 29 s.", "r²SCAN+SOC single point with band energies (5 atoms, 75 k-points, bands at 10 k-points): 7 s on 4 vCPUs (AMD EPYC).", "r²SCAN+SOC single point with band energies (5 atoms, 75 k-points, with a search for the band edges over many further k-points): 5 s on 16 vCPUs (AMD EPYC).", "Together these used 6.9 vCPU-minutes."]}}